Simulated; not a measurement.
{"formula": "ScPt3Ga2", "space_group": "P6_3/mmc", "property": "relaxed structure and formation energy", "method": {"name": "r²SCAN", "program": "our DFT code", "known_error": "On alloys and other crystals with few anions or none in our tests, it missed measured formation enthalpies by 0.05 eV per atom and volumes by 1.5% on average. Its competing phases and elements may have used any of our builds. Put on one zero, their energies agreed within 0.13 meV per atom in nine of ten, but about one magnetic run in fifty ended in another state."}, "notes": ["A learned potential took the relaxation's first steps, and DFT finished it. No distortion of lower symmetry was looked for, except any that an order of spins or orbitals brings, so the crystal may be unstable against one.", "The values with spin–orbit coupling rest on a further run, with no atom moved. All the others leave it out. In our tests on six compounds, our DFT code and VASP differed by 0.01 eV per atom on average in the coupling's effect on the formation energy.", "The hull is built from a list of measured and predicted phases of these elements, in the same method. Most of those were relaxed by a learned potential and then loosely by DFT, which in a few left the potential's cell as it was.", "In our tests the cohesive energies of 22 transition metals missed by 0.4 eV per atom on average, and a compound carries its elements' errors in proportion.", "The states at the Fermi level are averaged over about 0.1 eV.", "A label such as Pt1 counts that element's sites, in the structure's order.", "The formation energy is relative to hcp Sc (ferromagnetic in r²SCAN, unlike the real metal; the moments lower that metal by about 40 meV per Sc atom), fcc Pt and α-Ga.", "Our list of phases has no other structure of this formula, so none was compared."], "values": {"formation_energy_eV_per_atom": -1.0, "energy_above_hull_meV_per_atom": 0, "cohesive_energy_eV_per_atom": 5.46, "band_gap_eV": 0.0, "states_at_fermi_level_per_eV_per_atom": 0.29, "unenhanced_sommerfeld_coefficient_mJ_per_K2_per_mol_of_atoms": 0.67, "density_g_per_cm3": 13.3, "volume_Å3_per_atom": 16.01, "magnetic_order": "none", "formation_energy_with_spin_orbit_eV_per_atom": -0.975, "band_gap_with_spin_orbit_eV": 0.0, "states_at_fermi_level_with_spin_orbit_per_eV_per_atom": 0.28, "dimensions_of_bonding": 3, "is_polar": false, "nearest_neighbours_Å": {"Pt–Ga": 2.54, "Sc–Pt": 2.87}, "neighbours": {"Sc": "8 Pt (6 at 2.87 and 2 at 2.98 Å) and 6 Ga at 3.14 Å", "Pt1": "6 Ga at 2.71 Å, 6 Pt at 2.93 Å and 2 Sc at 2.98 Å", "Pt2": "4 Ga (3 at 2.54 and 1 at 2.62 Å), 4 Pt (1 at 2.87 and 3 at 2.93 Å) and 3 Sc at 2.87 Å", "Ga": "7 Pt (3 at 2.54, 1 at 2.62 and 3 at 2.71 Å) and 3 Sc at 3.14 Å"}, "shortest_distances_of_other_pairs_Å": {"Ga–Ga": 3.28}, "lowest_mixture_of_other_formulas": [{"formula": "Sc4Pt7Ga6", "space_group": "Im-3m", "share_of_atoms": 0.515, "formation_energy_eV_per_atom": -1.093, "structure_is_from": "Alexandria"}, {"formula": "PtGa", "space_group": "P6_3/mmc", "share_of_atoms": 0.303, "formation_energy_eV_per_atom": -0.708, "structure_is_from": "Alexandria"}, {"formula": "ScPt3", "space_group": "Pm-3m", "share_of_atoms": 0.182, "formation_energy_eV_per_atom": -1.119, "structure_is_from": "the Materials Project"}], "energy_above_that_mixture_meV_per_atom": -19}, "structure": {"cell": {"a": 4.312, "c": 11.936}, "sites": [["Sc", "2b", 0, 0, 0.25], ["Pt", "2a", 0, 0, 0], ["Pt", "4f", "1/3", "2/3", 0.13], ["Ga", "4f", "1/3", "2/3", 0.5897]], "relaxed_in": "r²SCAN", "before_relaxation": {"source": "a guess, made by putting other elements into another crystal's structure, and relaxing or resizing it with learned potentials", "space_group": "P6_3/mmc", "cell": {"a": 4.323, "c": 11.881}, "sites": [["Sc", "2b", 0, 0, 0.25], ["Pt", "2a", 0, 0, 0], ["Pt", "4f", "1/3", "2/3", 0.13], ["Ga", "4f", "1/3", "2/3", 0.5934]]}}, "notes_on_the_results": {"notes": ["The relaxed crystal is itself among the listed phases, one built by analogy with a form of ScNi₃Ga₂.", "No lower state came from starting with parallel spins."]}, "run_times": {"relaxation_and_ground_state": ["The learned potential PET-MAD, first guess at the structure, which DFT may not use (12 atoms): 7 s on 4 vCPUs (Intel Xeon).", "Our DFT code, r²SCAN single point, 5 runs (12 atoms): from 8 s (192 k-points, light settings) to 19 s (720 k-points) on 4 vCPUs (AMD EPYC), summing to 70 s.", "Our DFT code, r²SCAN relaxation (12 atoms, 324 k-points, 5 steps): 10 s on 16 vCPUs (AMD EPYC).", "Our DFT code, r²SCAN single point with band energies (12 atoms, 324 k-points, bands at 120 k-points): 11 s on 16 vCPUs (AMD EPYC).", "Our DFT code, r²SCAN single point with density of states (12 atoms, 147 k-points, 1,176-point k-mesh for the density of states): 25 s on 4 vCPUs (AMD EPYC).", "Our DFT code, r²SCAN+SOC single point with density of states (12 atoms, 147 k-points, 1,176-point k-mesh for the density of states): 24 s on 16 vCPUs (AMD EPYC).", "Together these used 19 vCPU-minutes."]}}